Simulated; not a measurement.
{"material": "amorphous Al₃O₃N", "defect": "holes trapped by the film itself, singly and as a closed-shell pair", "method": "These results are calculated by density functional theory, in the hybrid HSE06 unless a key names another functional. The film is modelled by 6 periodic cells, with no surface, which were chosen from 12 for a low energy and a wide gap. First the learned potential PET-MAD-S 1.6 quenched them from the melt at about 60 K/ps, with springs to keep hot anions from pairing. r²SCAN then aged each by keeping whichever of over 100 local disturbances lowered it, and r²SCAN+rVV10 relaxed it to zero stress. Plain r²SCAN then relaxed its atoms once more. Each site is one cell, with the deepest trap that was found in it at each charge. A pair can lie elsewhere than a single carrier, or switch several bonds, so U needn't be one trap's. Our plane-wave PAW DFT code relaxed each charge at fixed volume and spin, first in r²SCAN (500 eV) from distorted starts and from the neighbouring charges' structures, and then in HSE06 (450 eV) from the best of those, at the k-point (¼, ¼, ¼), with Γ too for the band edges. Spin–orbit coupling and zero-point motion are left out. Charged cells have Kumagai and Oba's correction, and vertical levels that of Gake et al., both in our own code, with the film's dielectric constants from perturbation theory in r²SCAN, at Γ in one to three of its cells.", "known_error": "In our tests, mostly on vacancies, H and main-group guests in oxides and nitrides, a site's thermodynamic level in HSE06 moved by 0.05 eV in VASP at the same structures (root mean square), by 0.2 in a cell four times as large, and by 0.2 with 60% more starts, which moved a mean of six sites by 0.1. Most hardly moved, and a few by 1 eV or more. Those starts moved HSE06's vertical levels by 0.4 eV, and formation energies in both HSE06 and r²SCAN by 0.2, apart from two sites in Si₃N₄. Where we compared them, HSE06's gaps of such cells lay from about 1.5 eV under measured ones (SiO₂ and AlN) to about 1 over (Nb₂O₅), so whether a level near an edge is in a real film's gap isn't settled.", "check_against_measurements": "We found no measured level of an identified defect in an amorphous nitride. In HSE06, eleven vertical levels in amorphous oxides were 0.9 eV from measured absorption, photoemission and detrapping energies (root mean square), which misses our bar of 0.6, though an absorption also has the attraction that these leave out. The error in a change was 1.2 eV, against 2.1 for predicting none. HSE06's thermodynamic levels in two silicate glasses failed against redox potentials in melts: under 80% of pairs were in order, and changes were worse than predicting none. A melt compensates each charge and these cells don't, and the errors follow the defect's charge, by about 1 eV for each unit.", "definitions": "A level is the Fermi level at which two relaxed charges are equal in energy, whatever barrier lies between them. A vertical level keeps the atoms of its first charge, and has no attraction between electron and hole. Each method's edges are its own highest filled and lowest empty levels of the same cell with nothing added. They can be tail states, and they and the film's own traps can lie on the miscoordinated atoms that a fast quench leaves. U is the level at which a charge gains an electron less that at which it loses one. A carrier counts as spread if under about half of it lies in a sphere of 15 atoms' volume. So small a cell can't hold a shallow, hydrogen-like state. A state with no unpaired electron is spin-restricted. Each method has its own state of each charge, which is the lowest that it found, except that one with a spread carrier has to be 0.7 eV lower to count. Charges that weren't tried can be lower, as the film itself can trap further carriers. A bond is any contact within 0.45 Å of the covalent radii's sum that no third atom bridges at over 80°. An atom's spin or share is that in its Voronoi cell.", "charges_tried": ["+2", "+1", "0"], "site": "6 of 6", "the_host_cells_atoms_by_number_of_bonds_in_r2scan": {"Al": {"4": 30, "5": 16, "6": 2}, "N": {"3": 3, "4": 13}, "O": {"3": 41, "4": 7}}, "structure_before_relaxing_made_from_the_r2scan_host": {"lattice_angstrom": [[10.571, -0.073, -0.04], [-0.075, 10.86, 0.079], [-0.041, 0.079, 10.579]], "positions_angstrom": {"Al1": [8.94, 5.71, 9.36], "Al2": [2.01, 1.91, 4.9], "Al3": [0.2, 10.23, 4.51], "Al4": [6.07, 4.54, 8.64], "Al5": [5.34, 1.67, 9.8], "Al6": [-0.13, 4.74, 6.77], "Al7": [8.74, 5.24, 4.25], "Al8": [7.99, 3.13, 10.71], "Al9": [10.03, 6.71, 1.65], "Al10": [9.63, 2.26, 4.95], "Al11": [1.57, 8.31, 3.0], "Al12": [0.08, 1.65, 10.36], "Al13": [0.91, 4.6, 4.06], "Al14": [5.03, 9.9, 1.09], "Al15": [8.02, 10.0, 6.24], "Al16": [2.28, 0.01, 1.42], "Al17": [7.71, 8.81, 0.85], "Al18": [6.19, 1.69, 6.81], "Al19": [2.73, 2.69, -0.15], "Al20": [0.58, 1.85, 7.75], "Al21": [6.01, 4.5, 5.49], "Al22": [3.66, 4.23, 3.68], "Al23": [4.29, 7.11, 2.81], "Al24": [0.39, 4.37, 10.06], "Al25": [3.97, 7.96, 8.19], "Al26": [6.89, 2.9, 3.47], "Al27": [0.96, 7.15, 8.51], "Al28": [0.68, 9.63, 7.32], "Al29": [5.46, 6.88, 0.22], "Al30": [6.91, 6.31, 2.73], "Al31": [8.07, 0.53, 8.9], "Al32": [3.58, 2.64, 7.57], "Al33": [5.37, 4.1, 1.15], "Al34": [3.34, 5.34, 9.46], "Al35": [7.77, 6.62, 6.83], "Al36": [6.03, 8.68, 5.1], "Al37": [4.52, 1.37, 3.05], "Al38": [3.59, 10.78, 6.03], "Al39": [0.26, 7.02, 5.55], "Al40": [7.05, 8.45, 8.53], "Al41": [7.52, 11.0, 3.33], "Al42": [3.05, -0.09, 9.0], "Al43": [10.13, 9.89, 1.95], "Al44": [3.09, 5.43, 6.42], "Al45": [9.74, 9.33, 10.04], "Al46": [2.92, 8.38, 5.62], "Al47": [2.58, 8.2, 10.83], "Al48": [1.9, 5.64, 1.59], "N49": [0.14, 8.69, 8.81], "N50": [0.01, 5.43, 8.49], "N51": [9.47, 8.42, 1.13], "N52": [4.31, 8.11, 1.16], "N53": [7.45, 0.49, 7.2], "N54": [2.71, 7.12, 9.28], "N55": [7.9, 9.62, 9.66], "N56": [7.01, 4.77, 4.01], "N57": [1.32, 5.42, 5.65], "N58": [7.09, 8.33, 6.63], "N59": [5.13, 5.26, 10.09], "N60": [9.25, 6.0, 5.9], "N61": [1.43, 7.4, 1.42], "N62": [3.48, 4.44, 7.88], "N63": [2.2, 4.49, 0.18], "N64": [1.21, 10.09, 2.79], "O65": [1.08, 2.79, 9.23], "O66": [9.74, 1.16, 8.77], "O67": [9.87, 5.59, 0.27], "O68": [1.92, 9.99, 5.71], "O69": [6.73, 9.95, 1.81], "O70": [4.72, 3.17, 2.85], "O71": [8.3, 1.82, 3.95], "O72": [3.13, 5.62, 2.83], "O73": [9.85, 9.91, 6.1], "O74": [6.52, 5.28, 7.01], "O75": [3.47, 1.07, 4.45], "O76": [7.2, 1.65, 10.07], "O77": [4.47, 1.2, 6.82], "O78": [6.24, 2.77, 5.45], "O79": [7.74, 4.36, 9.42], "O80": [10.08, 2.88, 6.63], "O81": [7.02, 7.21, 0.99], "O82": [1.45, 0.26, 8.03], "O83": [3.75, 7.12, 6.61], "O84": [4.87, 10.8, 10.08], "O85": [4.46, 9.4, 5.41], "O86": [5.84, 7.48, 3.78], "O87": [4.27, 4.78, 5.21], "O88": [4.53, 2.68, 0.38], "O89": [7.04, 3.47, 1.54], "O90": [7.08, 10.03, 4.72], "O91": [3.51, 9.62, 7.82], "O92": [3.01, 7.87, 3.92], "O93": [5.48, 7.89, 9.13], "O94": [0.49, 5.39, 2.6], "O95": [2.13, 3.34, 3.87], "O96": [10.22, -0.06, 0.38], "O97": [9.8, 2.95, 0.26], "O98": [0.29, 8.17, 4.24], "O99": [2.08, 2.31, 6.61], "O100": [2.36, 9.97, 10.57], "O101": [8.01, 6.91, 8.58], "O102": [8.71, 6.39, 2.9], "O103": [9.22, 10.39, 3.33], "O104": [3.4, 1.7, 9.1], "O105": [0.41, 1.23, 4.7], "O106": [5.68, 2.77, 8.27], "O107": [5.38, 5.71, 2.01], "O108": [9.87, 3.87, 4.27], "O109": [1.27, 7.86, 6.74], "O110": [6.21, 1.24, 3.05], "O111": [3.98, 0.13, 1.93], "O112": [1.74, 1.57, 0.8]}}, "gap_in_hse06_ev": 3.96, "gap_in_r2scan_ev": 3.12, "levels": [{"charges": "+2/+1", "above_valence_edge_in_hse06_ev": 0.2, "below_conduction_edge_in_hse06_ev": 3.77, "above_valence_edge_in_r2scan_ev": -0.61}, {"charges": "+1/0", "above_valence_edge_in_hse06_ev": 0.49, "below_conduction_edge_in_hse06_ev": 3.47, "above_valence_edge_in_r2scan_ev": -0.1}, {"charges": "+2/0", "above_valence_edge_in_hse06_ev": 0.34, "below_conduction_edge_in_hse06_ev": 3.62, "above_valence_edge_in_r2scan_ev": -0.36}], "vertical_levels": [{"from_charge": "+1", "to_charge": "0", "above_valence_edge_in_hse06_ev": 1.68, "below_conduction_edge_in_hse06_ev": 2.28}], "u_by_charge_in_hse06_ev": {"+1": 0.3}, "states_in_hse06": [{"charge": "+2", "unpaired_electrons": 0, "carriers": "bound", "lowest_of_the_charges_tried_at_fermi_levels": "below 0.20 eV", "correction_included_in_hse06_ev": 0.76, "new_bonds_between_anions": ["N51–N61 at 1.56 Å"], "trapped_pairs": [{"what": "two holes, in a new bond", "mainly_on": [{"atom": "N51", "bonds": "N at 1.56, Al at 1.84, Al at 1.90, Al at 2.06 Å"}, {"atom": "N61", "bonds": "N at 1.56, Al at 1.86, Al at 1.90, Al at 1.98 Å"}]}], "other_minima": [{"uncorrected_energy_over_this_in_hse06_ev": 2.04, "unpaired_electrons": 0}], "unpaired_electrons_tried_in_either_method": [0], "starts": {"HSE06": 2, "r²SCAN": 11}, "largest_force_ev_per_angstrom": 0.027, "relaxed_positions_of_atoms_that_moved_over_0.15_angstrom": {"Al3": [0.54, 10.23, 4.72], "Al9": [9.74, 6.4, 1.73], "Al14": [4.65, 9.94, 0.98], "Al16": [2.08, 0.07, 1.39], "Al17": [7.45, 9.17, 1.02], "Al22": [3.59, 4.35, 3.6], "Al37": [4.4, 1.5, 2.92], "Al38": [3.67, 10.9, 5.83], "Al41": [7.27, 10.95, 3.18], "Al45": [9.88, 9.2, 10.07], "N51": [10.4, 8.04, 1.18], "N55": [8.04, 9.57, 9.85], "N61": [1.31, 7.64, 1.33], "N64": [1.12, 10.16, 2.9], "O67": [9.76, 5.44, 0.28], "O69": [6.19, 10.08, 1.8], "O70": [4.58, 3.28, 2.72], "O71": [8.36, 1.67, 3.79], "O72": [3.06, 5.76, 2.75], "O78": [6.4, 2.76, 5.51], "O81": [7.09, 7.43, 1.14], "O90": [7.25, 9.98, 4.65], "O96": [10.52, -0.25, 0.37], "O102": [8.61, 6.41, 3.03], "O103": [8.52, 9.96, 2.28], "O110": [6.08, 1.33, 3.16], "O111": [3.77, 0.25, 1.88]}}, {"charge": "+1", "unpaired_electrons": 1, "carriers": "bound", "lowest_of_the_charges_tried_at_fermi_levels": "above 0.20 eV and below 0.49 eV", "correction_included_in_hse06_ev": 0.21, "atoms_with_most_spin": [{"atom": "N49", "spin": 0.86, "bonds": "Al at 1.81, Al at 1.89, Al at 1.96 Å"}], "other_minima": [{"uncorrected_energy_over_this_in_hse06_ev": 0.34, "unpaired_electrons": 1}, {"uncorrected_energy_over_this_in_hse06_ev": 0.39, "unpaired_electrons": 1}, {"uncorrected_energy_over_this_in_hse06_ev": 0.72, "unpaired_electrons": 1}], "unpaired_electrons_tried_in_either_method": [1], "starts": {"HSE06": 6, "r²SCAN": 7}, "largest_force_ev_per_angstrom": 0.012}, {"charge": "0", "unpaired_electrons": 0, "lowest_of_the_charges_tried_at_fermi_levels": "above 0.49 eV", "unpaired_electrons_tried_in_either_method": [0], "starts": {"HSE06": 1, "r²SCAN": 2}, "largest_force_ev_per_angstrom": 0.014}]}